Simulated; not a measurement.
{"material": "amorphous SiO₂/largely crystalline HfO₂ with an oxide layer of 50% Al and 50% Na", "family": "dipole layers between amorphous silica and largely crystalline hafnia", "design": {"dopant": "Na", "codopant": "Al", "share": 50}, "added_cations_1e14_per_cm2": {"Al": 3.63, "Na": 3.63}, "method": "Learned potentials made this structure. NEP89 quenched the two films, and PET-MAD relaxed them, and then, with every mass set to 25 u, melted the middle of the stack at 5000 K, held it at 3200 K for 4.5 ps, cooled it to 1400 K in 9 ps and then to 100 K, and relaxed it. r²SCAN at 500 eV (PAW, Γ point, dipole correction) then relaxed it for up to 12 steps, towards 0.12 eV/Å. Atoms tagged 0 stayed where the potentials put them, and those tagged 2 moved as one body. The undoped stacks' and crystalline oxides' values were calculated beforehand in the DFT code, with the same PAW files. A threshold shift is the vacuum step of a blank, which is the same stack with a layer of HfO₂, less this stack's.", "check_against_measurements": "This method missed its check: for six elements, differences between mean shifts were 0.32 V off, where 0.25 was allowed and predicting no change gives 0.44. That supports a large change's direction, and not its size. The other quantities are unchecked. Measured with Al alone, in other stacks: +40 mV for each 10¹⁴/cm² (Suarez-Segovia et al., IEEE Electron Device Letters), and +0.12 V for 0.56 nm of its oxide (Zheng et al., IEEE Transactions on Electron Devices, 2022). No measured shift was compared for Na.", "limits": "There is no silicon channel, gate metal or fixed charge, and the layer was put at the interface by hand. The potentials have no explicit long-range electrostatics. PET-MAD's energies favour large dipoles more than r²SCAN's do, so it probably exaggerates differences between layers. The slab's free faces can set its gap. The melt's height is fixed by an assumed volume for each oxide, which the added thickness mostly repeats.", "note": "This is one small glass. Its step scatters from glass to glass by 0.6 to 1.2 V, depending on the layer, so only the mean of many is a prediction. A state's shares are as the DFT code divides it among the atoms, and another division would give other shares.", "zero_of_the_shifts": "The blank only adds HfO₂ to HfO₂, which should shift nothing, yet its vacuum step lies 0.26 ± 0.05 V from that of the stack with no layer, for an unknown cause. So the zero of these shifts is unsure by about that much, and those from the blank were mostly more negative than the measured ones.", "threshold_shift_of_all_cells_V": {"mean": -0.811, "standard_error": 0.077, "cells": 125, "mean_from_the_stack_with_no_layer": -0.545}, "r2SCAN": {"vacuum_step_hafnia_less_silica_eV": -0.238, "slab_gap_eV": 4.09, "highest_filled_state_shares": {"Si": 0.0, "O": 0.94, "Hf": 0.04, "Al": 0.01, "Na": 0.0}, "lowest_empty_state_shares": {"Si": 0.27, "O": 0.66, "Hf": 0.01, "Al": 0.0, "Na": 0.06}, "threshold_shift_V": -1.003, "largest_force_left_eV_per_angstrom": 0.072, "dopants": {"Al": {"effective_coordination_number": 4.5, "oxygen_bond_angstrom": 1.82, "share_of_its_oxygens_on_Si": 0.27, "share_of_its_oxygens_on_Hf": 0.73}, "Na": {"effective_coordination_number": 3.81, "oxygen_bond_angstrom": 2.385, "share_of_its_oxygens_on_Si": 0.62, "share_of_its_oxygens_on_Hf": 0.5}}, "Si_O_Si_bridges": 43, "oxygens_on_one_Si": 10, "O_O_bonds": 0}, "structure_from_the_learned_potentials": {"cell_angstrom": [10.5, 10.5, 28.0], "elements": "Si Si O O O O Si Si O Si Si Si O O Si O O O O O Si Si Si O Si Si O O Si Si O Si O O O O O Si Si O O O O O O O O O O O Si O Si O O O Si O O O Si O O O O O O O O Si Si O O O O O Hf Hf Hf O O O Hf O O O O O Hf O Hf O Hf O O O O Hf O O Hf O Hf Hf Hf O O Hf Hf O Hf O O O O O Hf O O O O O Hf Hf Hf O Hf O Hf O O O O O O Hf O O O O O Hf O Hf Al O Al Na O Na O Al O O Na Al O O Na O", "tags": "1110111010001000001010101001111100010000111001100100101001011110011001011121111112121222212121211222122211121122221211122121211222111122222211211111111111111111", "positions_angstrom": [[2.063, 10.27, 12.239], [8.079, 1.124, 9.043], [2.076, 5.747, 9.391], [2.651, 1.291, 7.051], [1.885, 8.641, 12.45], [9.679, 9.012, 11.118], [3.238, 7.748, 12.265], [8.625, 1.405, 5.941], [7.56, 8.357, 12.525], [2.862, 2.906, 6.981], [1.826, 6.92, 8.334], [10.411, 3.842, 5.892], [3.052, 6.146, 12.274], [6.499, 3.457, 7.215], [7.624, 4.631, 7.259], [4.256, 3.054, 6.06], [7.015, 5.874, 6.435], [8.949, 10.359, 5.519], [4.301, 8.031, 13.421], [7.37, 8.236, 5.393], [9.651, 0.072, 11.51], [3.783, 0.12, 7.088], [3.428, 4.781, 9.52], [3.461, 9.398, 6.057], [8.482, 7.947, 11.307], [7.291, 8.768, 8.599], [8.755, 1.414, 7.585], [6.907, 4.607, 11.428], [9.7, 5.038, 11.797], [7.74, 3.969, 10.126], [8.564, 0.385, 12.682], [2.329, 4.722, 12.121], [2.096, 7.242, 5.188], [6.136, 8.044, 7.709], [7.091, 1.838, 5.455], [2.126, 2.636, 15.585], [9.135, 4.276, 6.804], [0.604, 6.722, 5.675], [6.324, 7.329, 6.246], [3.176, 3.6, 8.44], [3.199, 0.311, 13.199], [0.601, 0.502, 12.095], [7.331, 2.438, 9.693], [7.843, 4.937, 8.823], [9.776, 2.42, 5.31], [7.509, 7.956, 9.972], [1.689, 8.36, 9.114], [1.421, 3.504, 6.475], [3.222, 7.095, 7.511], [9.283, 3.911, 10.69], [3.409, 7.758, 6.033], [8.639, 8.682, 7.64], [7.242, 4.554, 13.089], [4.869, 7.239, 5.524], [3.797, 8.221, 10.752], [10.0, 7.893, 5.41], [8.78, 8.806, 5.992], [2.476, 10.47, 10.632], [7.026, 10.352, 8.847], [8.905, 4.602, 13.159], [1.298, 3.322, 14.405], [2.486, 3.648, 13.309], [2.978, 3.912, 10.881], [5.224, 0.85, 6.864], [3.758, 9.966, 8.549], [0.768, 4.999, 11.91], [4.824, 5.421, 9.535], [0.204, 5.249, 5.055], [0.657, 6.54, 7.293], [2.951, 9.208, 9.723], [5.748, 2.313, 6.343], [9.306, 0.842, 10.104], [1.118, 7.926, 17.304], [6.042, 4.398, 17.213], [7.815, 2.531, 22.94], [8.992, 9.219, 18.054], [7.116, 2.656, 17.351], [4.758, 4.559, 18.767], [5.234, 7.797, 18.366], [6.675, 7.048, 17.046], [5.953, 10.472, 13.853], [2.565, 6.035, 22.933], [7.362, 9.816, 16.856], [10.256, 2.534, 22.883], [6.322, 9.564, 19.075], [7.817, 6.029, 22.935], [2.558, 9.534, 22.937], [10.21, 7.786, 20.926], [8.961, 7.783, 22.512], [7.71, 8.492, 15.14], [6.374, 9.53, 21.412], [0.49, 2.5, 19.235], [8.962, 0.78, 22.515], [0.324, 4.114, 17.174], [7.487, 4.277, 21.123], [3.772, 9.232, 18.632], [0.821, 9.559, 19.342], [3.708, 0.782, 22.513], [4.96, 0.781, 20.928], [7.49, 0.778, 21.126], [2.132, 9.658, 17.502], [4.961, 7.78, 20.926], [3.708, 7.784, 22.51], [3.711, 4.283, 22.514], [8.631, 1.986, 14.169], [3.12, 1.081, 18.07], [8.268, 1.126, 17.993], [1.125, 6.036, 21.406], [4.923, 0.594, 18.744], [6.283, 6.031, 19.309], [6.375, 6.03, 21.411], [7.488, 7.782, 21.124], [4.96, 4.281, 20.93], [10.212, 0.782, 20.927], [5.947, 0.991, 17.011], [10.257, 6.035, 22.88], [10.301, 7.768, 18.75], [8.556, 3.108, 15.825], [3.053, 3.802, 18.232], [2.238, 7.786, 21.118], [2.24, 0.785, 21.121], [5.394, 9.044, 16.458], [6.374, 2.528, 21.413], [9.954, 0.57, 18.803], [1.122, 9.535, 21.407], [0.669, 0.687, 17.264], [1.792, 2.492, 17.507], [10.252, 9.535, 22.882], [1.125, 2.534, 21.409], [2.563, 2.534, 22.938], [5.851, 2.506, 19.172], [8.948, 6.29, 18.679], [8.208, 3.962, 18.439], [3.967, 6.32, 18.182], [4.999, 9.53, 22.88], [8.962, 4.279, 22.51], [5.005, 2.53, 22.886], [5.007, 6.034, 22.886], [7.81, 9.531, 22.945], [2.239, 4.284, 21.123], [0.901, 6.019, 19.324], [10.05, 4.523, 18.94], [10.211, 4.28, 20.924], [4.416, 9.55, 14.69], [7.468, 5.641, 17.874], [8.55, 5.745, 16.132], [7.338, 6.78, 15.37], [2.072, 5.857, 17.131], [6.939, 3.016, 13.519], [1.542, 2.129, 10.136], [6.704, 5.774, 13.981], [7.522, 9.661, 13.773], [2.754, 9.756, 15.696], [9.169, 6.492, 11.365], [5.733, 6.73, 10.95], [9.716, 4.515, 15.82], [0.057, 2.368, 13.922], [0.595, 4.736, 14.761], [4.828, 1.928, 13.131], [8.158, 0.395, 15.245]]}, "structure_after_r2SCAN": {"cell_angstrom": [10.5, 10.5, 28.0], "elements": "Si Si O O O O Si Si O Si Si Si O O Si O O O O O Si Si Si O Si Si O O Si Si O Si O O O O O Si Si O O O O O O O O O O O Si O Si O O O Si O O O Si O O O O O O O O Si Si O O O O O Hf Hf Hf O O O Hf O O O O O Hf O Hf O Hf O O O O Hf O O Hf O Hf Hf Hf O O Hf Hf O Hf O O O O O Hf O O O O O Hf Hf Hf O Hf O Hf O O O O O O Hf O O O O O Hf O Hf Al O Al Na O Na O Al O O Na Al O O Na O", "tags": "1110111010001000001010101001111100010000111001100100101001011110011001011121111112121222212121211222122211121122221211122121211222111122222211211111111111111111", "positions_angstrom": [[1.969, 10.26, 12.222], [8.057, 1.132, 9.039], [2.06, 5.742, 9.381], [2.651, 1.291, 7.051], [1.791, 8.631, 12.411], [9.609, 9.01, 11.115], [3.146, 7.737, 12.259], [8.625, 1.405, 5.941], [7.462, 8.351, 12.507], [2.862, 2.906, 6.981], [1.826, 6.92, 8.334], [10.411, 3.842, 5.892], [2.953, 6.137, 12.264], [6.499, 3.457, 7.215], [7.624, 4.631, 7.259], [4.256, 3.054, 6.06], [7.015, 5.874, 6.435], [8.949, 10.359, 5.519], [4.182, 8.016, 13.439], [7.37, 8.236, 5.393], [9.565, 0.068, 11.514], [3.783, 0.12, 7.088], [3.398, 4.769, 9.546], [3.461, 9.398, 6.057], [8.412, 7.947, 11.312], [7.291, 8.768, 8.599], [8.755, 1.414, 7.585], [6.818, 4.593, 11.384], [9.594, 5.034, 11.811], [7.679, 3.963, 10.114], [8.448, 0.364, 12.655], [2.215, 4.717, 12.118], [2.096, 7.242, 5.188], [6.136, 8.044, 7.709], [7.091, 1.838, 5.455], [1.926, 2.614, 15.567], [9.135, 4.276, 6.804], [0.604, 6.722, 5.675], [6.324, 7.329, 6.246], [3.176, 3.6, 8.44], [3.081, 0.322, 13.192], [0.517, 0.496, 12.086], [7.277, 2.437, 9.652], [7.843, 4.937, 8.823], [9.776, 2.42, 5.31], [7.468, 7.948, 9.961], [1.672, 8.368, 9.086], [1.421, 3.504, 6.475], [3.222, 7.095, 7.511], [9.202, 3.889, 10.714], [3.409, 7.758, 6.033], [8.639, 8.682, 7.64], [7.103, 4.538, 13.047], [4.869, 7.239, 5.524], [3.742, 8.223, 10.76], [10.0, 7.893, 5.41], [8.78, 8.806, 5.992], [2.412, 10.469, 10.621], [7.026, 10.352, 8.847], [8.762, 4.623, 13.157], [1.11, 3.311, 14.388], [2.313, 3.641, 13.304], [2.897, 3.908, 10.889], [5.224, 0.85, 6.864], [3.758, 9.966, 8.549], [0.666, 5.025, 11.882], [4.795, 5.408, 9.581], [0.204, 5.249, 5.055], [0.657, 6.54, 7.293], [2.923, 9.217, 9.72], [5.748, 2.313, 6.343], [9.266, 0.853, 10.106], [0.842, 7.908, 17.242], [5.775, 4.362, 17.152], [7.523, 2.506, 22.892], [8.738, 9.202, 18.022], [6.852, 2.633, 17.306], [4.5, 4.528, 18.719], [4.979, 7.763, 18.314], [6.397, 6.985, 16.975], [5.803, 10.453, 13.812], [2.273, 6.011, 22.886], [7.142, 9.814, 16.84], [9.965, 2.509, 22.835], [6.054, 9.542, 19.031], [7.525, 6.005, 22.887], [2.266, 9.51, 22.89], [9.919, 7.762, 20.878], [8.67, 7.758, 22.465], [7.496, 8.463, 15.124], [6.083, 9.506, 21.365], [0.227, 2.472, 19.193], [8.67, 0.755, 22.467], [0.063, 4.072, 17.131], [7.196, 4.252, 21.076], [3.516, 9.201, 18.539], [0.564, 9.537, 19.286], [3.417, 0.757, 22.465], [4.669, 0.756, 20.88], [7.198, 0.754, 21.079], [1.864, 9.634, 17.429], [4.67, 7.755, 20.878], [3.417, 7.759, 22.462], [3.419, 4.258, 22.467], [8.46, 1.947, 14.152], [2.852, 1.045, 18.029], [8.01, 1.102, 17.941], [0.833, 6.011, 21.359], [4.651, 0.565, 18.694], [6.024, 6.0, 19.256], [6.083, 6.005, 21.364], [7.197, 7.757, 21.077], [4.669, 4.256, 20.882], [9.92, 0.757, 20.879], [5.682, 0.972, 16.956], [9.966, 6.01, 22.832], [10.044, 7.741, 18.702], [8.337, 3.074, 15.784], [2.789, 3.776, 18.217], [1.947, 7.761, 21.071], [1.948, 0.76, 21.074], [5.189, 9.029, 16.428], [6.082, 2.503, 21.365], [9.701, 0.55, 18.757], [0.83, 9.51, 21.36], [0.403, 0.668, 17.209], [1.539, 2.469, 17.481], [9.961, 9.51, 22.834], [0.834, 2.509, 21.362], [2.272, 2.51, 22.891], [5.593, 2.482, 19.117], [8.686, 6.269, 18.608], [7.939, 3.944, 18.389], [3.717, 6.29, 18.126], [4.708, 9.506, 22.833], [8.67, 4.254, 22.462], [4.714, 2.506, 22.839], [4.716, 6.01, 22.838], [7.518, 9.506, 22.898], [1.948, 4.259, 21.076], [0.627, 5.995, 19.268], [9.779, 4.501, 18.893], [9.92, 4.255, 20.877], [4.25, 9.562, 14.681], [7.204, 5.601, 17.821], [8.305, 5.706, 16.069], [7.106, 6.755, 15.325], [1.814, 5.837, 17.09], [6.801, 2.995, 13.454], [1.511, 2.112, 10.154], [6.515, 5.755, 13.905], [7.372, 9.641, 13.768], [2.547, 9.679, 15.638], [9.077, 6.487, 11.365], [5.684, 6.75, 11.0], [9.487, 4.493, 15.765], [-0.124, 2.361, 13.878], [0.401, 4.723, 14.741], [4.719, 1.919, 13.152], [7.983, 0.361, 15.213]]}, "run_times": ["melt and quench of 2 cells with the learned potential PET-MAD, 64 runs (160 atoms): 2,497 to 6,176 s each on 4 vCPUs (AMD EPYC, Intel Xeon).", "r²SCAN relaxation, 125 runs (160 atoms): 102 to 936 s each on 16 vCPUs (AMD EPYC, Intel Xeon).", "HSE06 single point, 4 runs (160 atoms): 386 to 855 s each on 16 vCPUs (AMD EPYC, Intel Xeon)."]}